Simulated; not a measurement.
{"formula": "Ag3Sn", "space_group": "Pmm2", "property": "electric field gradients and quadrupole couplings", "method": {"name": "r²SCAN", "program": "dft", "known_error": "In our tests on 74 crystals, 83 quadrupole couplings of various elements lay typically 10% from the measured ones, and within 25% four times in five, though small ones can be far off."}, "notes": ["The gradients are for atoms at rest. Vzz is the tensor's principal value of largest size. A site's number counts its element's sites in the structure's order.", "Spin–orbit coupling is left out, which can move the gradients at and beside Sn. In our tests it moved some heavy elements' by next to nothing, and Bi's in Bi₂Se₃ by over half.", "The remaining notes are on the crystal's structure and ground state.", "r²SCAN puts grey tin, the reference for Sn, about 0.1 eV per atom too far below white tin, the metal (against the real difference in Mehl et al., arXiv:2010.07168). So a metal's formation energy can be about 0.1 eV too high for each Sn atom, as our fit to measured intermetallics also finds, with a wide scatter. That changes its energy above the hull only where elemental Sn is a competing phase."], "caution": "Some of these results are doubtful; see the notes after them.", "values": {"sites": {"Ag1": {"Vzz_1e21_V_per_m2": -1.87, "asymmetry": 0.62, "Vzz_axis": "along c"}, "Ag2": {"Vzz_1e21_V_per_m2": -3.28, "asymmetry": 0.05, "Vzz_axis": "along b"}, "Ag3": {"Vzz_1e21_V_per_m2": -0.38, "asymmetry": 0.63, "Vzz_axis": "along a (towards a neighbouring Ag)"}, "Sn": {"Vzz_1e21_V_per_m2": -5.85, "asymmetry": 0.99}}}, "structure": {"cell": {"a": 3.108, "b": 4.725, "c": 5.191}, "sites": [["Ag", "1a", 0, 0, 0], ["Ag", "1b", 0, 0.5, 0.3232], ["Ag", "1c", 0.5, 0, 0.4845], ["Sn", "1d", 0.5, 0.5, 0.8214]], "relaxed_in": "r²SCAN", "starting_structure": "a calculated one from the Alexandria database"}, "ground_state": {"method": "r²SCAN", "program": "dft", "energy_above_hull_meV_per_atom": 67, "magnetic_order": "none"}, "notes_on_the_results": {"notes": ["At Ag1, a coarser mesh of k-points changes the gradient by 5%.", "At Ag3, a coarser mesh of k-points changes the gradient by 18%.", "By Löwdin's projections, Ag1's d orbitals hold 9.84 electrons, and dxy + dx²−y² − (dxz + dyz)/2 − dz² is −0.03, with z along the axis of Vzz; Ag2's d orbitals hold 9.85 electrons, and dxy + dx²−y² − (dxz + dyz)/2 − dz² is −0.02, with z along the axis of Vzz; Ag3's d orbitals hold 9.86 electrons, and dxy + dx²−y² − (dxz + dyz)/2 − dz² is −0.02, with z along the axis of Vzz. These counts move charge from anions to cations, so they compare only between sites with like neighbours, and to about 0.03 electron. A positive imbalance makes Vzz more positive, but uneven p orbitals, which aren't counted, often outweigh it.", "At Sn, a coarser mesh of k-points may change the gradient by up to a quarter, or by 0.04 × 10²¹ V/m² where it is small.", "Where the asymmetry is near 1, Vzz's sign and axis say little.", "The remaining notes are on the crystal's structure and ground state.", "Another structure of this formula, one built by analogy in space group Cmcm, lies 49 meV per atom below the crystal.", "Another structure of this formula, a measured one (COD 9011118) in space group Pmmn, lies 47 meV per atom below the crystal."]}, "run_times": {"this_property": ["r²SCAN single point with electric field gradients, 2 runs (4 atoms): 19 s (5,016 k-points) and 41 s (12,672 k-points) on 16 vCPUs (AMD EPYC).", "r²SCAN single point (4 atoms, 2,700 k-points): 52 s on 4 vCPUs (AMD EPYC).", "Together these used 19 vCPU-minutes."]}}